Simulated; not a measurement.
{"material": "amorphous As₂₇Ge₂₂Te₅₁", "family": "infrared chalcogenide glasses", "design": {"base": "Te", "second": "As", "second_percent": 27, "third": "Ge", "third_percent": 22, "fourth": null, "fourth_percent": 0}, "nominal_atomic_percent": {"As": 27.0, "Ge": 22.0, "Te": 51.0}, "method": "A learned potential (a NEP) cooled 6 melts of about 99 atoms (starting temperature 1200 K) at 0.7 K/ps, under 0.3 GPa, and another, PET-MAD, annealed them. r²SCAN+rVV10 then relaxed each glass's atoms and volume at 0 K. The melts were cooled under a load, which was chosen to bring six trial glasses near their measured densities. So fast a quench leaves more disorder than a real glass has, and the composition may really crystallise or unmix. The cells were relaxed in r²SCAN+rVV10 at one k-point, without spin, first by VASP and then more tightly by our DFT code, which moved a cell's atoms by up to 0.60 Å. The density, the neighbours, the spectrum and HSE06's levels are our DFT code's, of the cells as it left them. The moduli, the formation energy and any dielectric constant are VASP's, of the cells as VASP had left them. A cell counts as relaxed if no force is over 0.15 eV/Å. A learned potential proposes how the ions follow a strain or a field, and directions in which it slides are pinned. That can leave one cell's modulus a fifth too high. The moduli are Voigt's averages, an upper bound. Neighbours are counted within 0.4 Å of the sum of their covalent radii but not across four-membered rings, and their means are over the atoms. The mean bond length averages each kind of bond's median. The formation energy is from the elements' crystals and molecules, whose runs had their own cutoff and k-meshes, with no correction. The electrons' responses are plain r²SCAN's. The spectrum is our DFT code's, of independent electrons on a 2×2×2 mesh, with the empty bands raised by HSE06's shift. Tauc's line is fitted where α is 100,000 to 400,000 per cm. The index is at 1550 nm, from that spectrum alone. The index leaves out the defects' absorption, below the Tauc gap or under 0.25 eV in r²SCAN. From that cut up to the foot of the range of Tauc's fit, or to 0.2 eV above the cut if that is higher, ε₂ is capped by a curve of Tauc's form, (1 − cut/E)², which is scaled to meet the spectrum there, so that ε₂ falls to zero with no step. That shape is a choice. The index's standard error holds the cut and the cap still. A nearly gapless cell's index can be a fifth from the others'. In plain r²SCAN the mean gap of the cells is 0.51 eV at Γ, but 0.37 eV on the spectrum's mesh, so a gap at Γ can overstate a cell's band gap.", "check_against_measurements": {"summary": "Against measurements on chalcogenide films and glasses, this method's mean error, and its root-mean-square error in a change, were: density 3% low and 4% (32 cases, and 1 with no value); Young's modulus 14% low and 20% (32 cases); index 7% high and 11% (18 cases); dielectric constant κ 4% high and 24% (8 cases, and 2 with no value); Tauc gap 22% low and 29% (27 cases). Over amorphous materials of all sorts, they were 1% high and 2% for 50 bond lengths, and 1% high and 13% for 53 coordination numbers. Between like materials the Tauc gap did no better than predicting no change. There were too few cases to judge dielectric constant κ. No formation energy or thermal conductivity was compared. The check didn't have the cap on the spectrum, or our DFT code's relaxation, spectra and levels, so the errors with those are untested.", "properties": {"density": {"bar": "met", "least_change_taken_as_resolved": "10%"}, "Young's modulus": {"bar": "missed, with an error in a change of 20%, against a bar of 13% and 44% for predicting no change", "least_change_taken_as_resolved": "22%"}, "refractive index": {"bar": "missed, with an error in a change of 11%, against a bar of 3.5% and 22% for predicting no change", "least_change_taken_as_resolved": "13%"}, "mean bond length": {"bar": "missed, with an error in a change of 2.7% among films, against a bar of 2% and 22% for predicting no change", "least_change_taken_as_resolved": "4%"}, "mean coordination number": {"bar": "missed, with an error in a change of 13% (15% among films), against a bar of 10% and 69% for predicting no change", "least_change_taken_as_resolved": "17%"}}, "failed": {"Tauc gap, between like materials": "an error in a change of 29%, against a bar of 9% and 24% for predicting no change"}}, "density_g_per_cm3": {"mean": 5.321, "standard_error": 0.018, "cells": 6}, "youngs_modulus_gpa": null, "refractive_index": {"mean": 4.262, "standard_error": 0.077, "cells": 6}, "static_dielectric_constant": {"mean": 22.034, "standard_error": 0.366, "cells": 2}, "tauc_gap_ev": {"mean": 0.656, "standard_error": 0.037, "cells": 6}, "mean_coordination": {"mean": 2.731, "standard_error": 0.014, "cells": 6}, "mean_bond_length_angstrom": {"mean": 2.61, "standard_error": 0.004, "cells": 6}, "formation_energy_ev_per_atom": {"mean": 0.077, "standard_error": 0.002, "cells": 6}, "reuss_lower_bound_on_youngs_modulus_gpa": null, "neighbours": {"As": {"As": {"number": 1.175, "median_distance_angstrom": 2.495}, "Ge": {"number": 0.638, "median_distance_angstrom": 2.484}, "Te": {"number": 1.212, "median_distance_angstrom": 2.646}}, "Ge": {"As": {"number": 0.779, "median_distance_angstrom": 2.484}, "Ge": {"number": 0.168, "median_distance_angstrom": 2.531}, "Te": {"number": 2.794, "median_distance_angstrom": 2.631}}, "Te": {"As": {"number": 0.64, "median_distance_angstrom": 2.646}, "Ge": {"number": 1.208, "median_distance_angstrom": 2.631}, "Te": {"number": 0.29, "median_distance_angstrom": 2.828}}}, "spectrum": {"note": "Near and below the gap it includes the defect states that so fast a quench leaves. There one cell's transition can dominate, and so coarse a mesh can exaggerate it.", "photon_energy_ev": [0.2, 0.7, 1.2, 1.7, 2.2, 2.7, 3.2, 3.7], "epsilon_2": [0.0, 1.064, 6.39, 11.889, 13.836, 14.156, 13.856, 13.413]}, "each_cells_hse06_gap_between_levels_at_gamma_ev": [0.802, 0.81, 0.72, 0.917, 0.581, 0.71], "hse06_shift_of_the_spectrum_ev": 0.317, "each_cells_refractive_index": [4.22, 4.162, 4.151, 4.064, 4.568, 4.393], "notes_on_the_results": {"why_null": "Values of youngs_modulus_gpa and reuss_lower_bound_on_youngs_modulus_gpa that aren't known to be sound are left out.", "remarks": ["Cell 2 gave no response to a field. As VASP had left it, its gap in r²SCAN is under 0.25 eV, which is too narrow for a finite field.", "Cell 3 gave no response to a field. As VASP had left it, its electrons didn't converge along every axis, and its response is left out.", "HSE06's highest filled and lowest empty levels at Γ may be a defect's.", "HSE06's shift is how much further apart it puts the six levels on each side of the gap, on average, than r²SCAN does.", "Tauc's line is fitted to the cells' mean r²SCAN spectrum of independent electrons, raised by HSE06's shift, where α is 100,000 to 400,000 cm⁻¹.", "The cells that have a spectrum have a mean density of 5.321 g/cm³.", "These cells' mean spectrum absorbs at the index's wavelength (α is about 20,000 cm⁻¹, before any cap), so that figure is the real part.", "The index depends on the place and the shape of its cut. With a linear ramp from 0.2 eV below the cut to 0.2 eV above it, in place of the cap, it would be 4.296."]}, "run_times": ["melt and quench on a learned NEP in LAMMPS, and an anneal on PET-MAD-S 1.6, 6 runs (96 to 102 atoms): 670 to 713 s each on 4 vCPUs (Intel Xeon).", "r²SCAN+rVV10 relaxation in our DFT code, 6 runs (96 to 102 atoms): 74 to 339 s each on 8 vCPUs (AMD EPYC, Intel Xeon).", "r²SCAN optical spectrum and HSE06 levels in our DFT code, 6 runs (96 to 102 atoms): 105 to 163 s each on 16 vCPUs (AMD EPYC)."]}